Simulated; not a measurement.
{"formula": "K2CaCeTe4", "space_group": "P2/m", "property": "orbital make-up of the electronic states", "method": {"name": "r²SCAN+rVV10, with Löwdin's projections of the states", "program": "our DFT code", "known_error": "In our tests on 61 crystals, our DFT code and VASP agreed within 0.05 eV on a centre and 1 point on a share nine times in ten, but another choice of orbitals often changes a share by 10 to 60% of itself, and typically moves a centre by 0.1 eV, or by 0.3 for an early metal's d and 0.7 for a metal's p."}, "notes": ["Our DFT code projects the states on free atoms' orbitals, made orthogonal by Löwdin's method, and our own script averages over energy, so counts and shares are approximate.", "A shell's centre is the mean energy of the middle 80% of its filled states, over all its element's atoms, and its marks are the means around their 10% and 90% points. Its count includes its share of the bonds, so a formally empty shell has one too.", "Energies are from the valence-band top, and states are counted down to −12 eV, or −17 for K 3p, Ce 5d, Te 5s and Te 5p. A shell may have gaps between its marks, so its centre is a mean and needn't be a level. Weight in a distant band can pull a mark far out, and the centre too.", "The shares of the highest filled and the lowest empty state are means over any states that are degenerate with them. Those within 0.3 eV can differ, since a flatter band nearby can outweigh that state.", "The rest of the states lies in shells that aren't named, such as most elements' outer s, or in no orbital, as between the atoms. Most metals' empty p shells aren't projected on, so their neighbours' counts and shares take in part of that weight.", "The empty d shell of Ca is projected on for the shares, and not for the counts.", "The d shells of Ca and Ce are wide enough to take in part of the neighbours' states, so their weight in the filled states can be too high.", "These states are calculated without spin–orbit coupling, which would split Ce 4f and Te 5p.", "The remaining notes are on the crystal's structure and ground state.", "r²SCAN leaves the 4f electron of trivalent Ce at the Fermi level, which can make an insulator a metal. A partly filled 4f shell has several states in r²SCAN, and a calculation can end in one that is up to 0.1 eV per atom above the lowest.", "Without spin–orbit coupling, a narrow gap in r²SCAN+rVV10 of a compound of Sb, Te, Hg or Tl can be too wide as well as too narrow.", "With spin–orbit coupling a gap in r²SCAN+rVV10 is usually too narrow, so it needn't be nearer the real one than the gap without."], "caution": "The crystal's structure or ground state is in some doubt; see the notes after the results.", "structure": {"cell": {"a": 7.84, "b": 4.589, "c": 8.47, "beta": 108.08}, "sites": [["K", "1a", 0, 0, 0], ["K", "1e", 0.5, 0.5, 0], ["Ca", "1f", 0, 0.5, 0.5], ["Ce", "1g", 0.5, 0, 0.5], ["Te", "2m", 0.2482, 0, 0.7129], ["Te", "2n", 0.2701, 0.5, 0.2875]], "relaxed_in": "r²SCAN+rVV10", "starting_structure": "a calculated one from the Alexandria database"}, "values": {"filled_shells": {"K 3p": {"electrons_per_atom": 6.0, "centre_eV": -13.41, "lower_mark_eV": -13.6, "upper_mark_eV": -13.2}, "Ce 5d": {"electrons_per_atom": 2.1, "centre_eV": null, "lower_mark_eV": null, "upper_mark_eV": -0.9}, "Ce 4f": {"electrons_per_atom": 1.1, "centre_eV": -0.58, "lower_mark_eV": -1.2, "upper_mark_eV": -0.2}, "Te 5s": {"electrons_per_atom": 1.8, "centre_eV": -9.67, "lower_mark_eV": -10.0, "upper_mark_eV": -9.4}, "Te 5p": {"electrons_per_atom": 4.9, "centre_eV": -1.21, "lower_mark_eV": -2.2, "upper_mark_eV": -0.4}}, "shares_within_0.3_eV_of_the_valence_band_top_percent": {"Te 5p": 79, "Ce 4f": 15, "Ca 3d": 2, "Ce 5d": 1, "the rest": 2}, "shares_within_0.3_eV_of_the_conduction_band_bottom_percent": {"Ce 4f": 96, "Te 5p": 2, "Ce 5d": 1}, "shares_of_the_highest_filled_state_percent": {"Te 5p": 72, "Ce 4f": 27, "the rest": 1}, "shares_of_the_lowest_empty_state_percent": {"Ce 4f": 99}}, "ground_state": {"method": "r²SCAN+rVV10", "program": "our DFT code", "energy_above_hull_meV_per_atom": 34, "magnetic_order": "none"}, "notes_on_the_results": {"notes": ["Part of Ce 5d lies far down, among the s bands, which pull its lower mark down to −8.7 eV, and can pull its centre too, which comes out at −2.28 eV, so neither is given as a value.", "The highest energy at which K 3p holds most of the states is −13.17 eV, and the next band begins 2.80 eV above that.", "The remaining notes are on the crystal's structure and ground state.", "Its Ce comes out tetravalent, with no moment, which is doubtful in a compound without N, O, F or Cl: in our tests Ce was trivalent in all 30 such compounds that had a gap and a measured structure, though most of their formulas ask for that. So the real crystal, if it exists, may have moments on Ce, and then a narrower gap or none, whatever the method's usual error."]}, "run_times": {"this_property": ["Our DFT code, r²SCAN+rVV10 single point with density of states, 2 runs (8 atoms, 112 k-points, 672-point k-mesh for the density of states): 24 to 44 s each on 16 vCPUs.", "Of these, the runs added for the analysis of the shells (methods run: r²SCAN+rVV10) used 6.4 vCPU-minutes.", "Of these, the runs added for the analysis of the band edges (methods run: r²SCAN+rVV10) used 12 vCPU-minutes.", "A calculation may also rest on runs that weren't added for it."]}}